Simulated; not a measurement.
{"formula": "La6Al7", "space_group": "R-3m", "property": "Bader charges", "method": {"name": "r²SCAN, with Bader's analysis of the density", "program": "our DFT code", "known_error": "In our tests on over 100 crystals, our DFT code's and VASP's mean charges of an element differed by 0.01 e in the median, and by about 0.3 e at most, in perchlorates, where our DFT code's match a calculation with all the electrons."}, "notes": ["Sites are numbered by element in the order of the structure's list, and are given only where an element's atoms differ by 0.05 e or more.", "A Bader charge is not an oxidation state: in a salt it's usually smaller, and in an alloy it also counts how the atoms share the space.", "Our own script averages the atoms' charges, and gives any maximum of the density on a bond between two like atoms of a non-metal or metalloid to those atoms.", "Electrons between the atoms, as in an electride, count as an atom's unless the density has a maximum there."], "caution": "The crystal's structure or ground state is in some doubt; see the notes after the results.", "values": {"mean_charges_e": {"La": 0.74, "Al": -0.63}, "charges_of_unlike_sites_e": {"La1": 0.47, "La2": 1.05, "La3": 0.69, "Al1": -0.46, "Al2": -0.66}, "mean_basin_volumes_Å3": {"La": 26.9, "Al": 23.8}}, "structure": {"cell": {"a": 5.861, "c": 33.089}, "sites": [["La", "6c", 0, 0, 0.1646], ["La", "6c", 0, 0, 0.3537], ["La", "6c", 0, 0, 0.4467], ["Al", "3a", 0, 0, 0], ["Al", "18h", 0.1643, 0.8357, 0.7363]], "relaxed_in": "r²SCAN", "starting_structure": "a calculated one from the Alexandria database"}, "ground_state": {"method": "r²SCAN", "program": "our DFT code", "energy_above_hull_meV_per_atom": 66, "magnetic_order": "ferromagnetic", "kind_of_order_is_decided_in_this_method": false}, "notes_on_the_results": {"notes": ["The remaining notes are on the crystal's structure and ground state.", "The magnetic order is undecided, since the lowest states are too close to rank with confidence. DFT often gives a metal weak moments that the real one lacks, so this one's may not be real."]}, "run_times": {"this_property": ["Our DFT code, r²SCAN single point with Bader charges (13 atoms, 338 k-points, spin-polarised): 24 s on 16 vCPUs (AMD EPYC)."]}}